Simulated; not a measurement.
{"formula": "RbMgPuBr6", "space_group": "P-31c", "property": "magnetic ground state among collinear orders", "method": {"name": "r²SCAN+U (U = 1 eV on Pu)", "program": "dft", "known_error": "Our tests don't give its error for the magnetic order of a compound of Np or Pu, and it can choose the wrong order, or give one to a crystal that really has none."}, "notes": ["The moments are spins alone, and a site's is that within a sphere whose radius is about 0.4 of its atom's shortest bond.", "The values with spin–orbit coupling rest on a further run, with no atom moved and the spins started along c. All the others leave it out. A small change in an actinide's spin doesn't show that the coupling matters little.", "The moments on plutonium are the spins alone, without the orbital moment, which opposes the spin and is usually as large or larger. The real moments on plutonium, and their order, may be quite different, or they may vanish. With five 5f electrons plutonium's real moment is about 1 μB at most, and with six it is zero, so a larger spin here doesn't mean a larger real moment.", "With spin–orbit coupling a gap in r²SCAN+U is usually too narrow, so it needn't be nearer the real one than the gap without."], "caution": "Some of these results are doubtful; see the notes after them.", "structure": {"cell": {"a": 7.253, "c": 15.028}, "sites": [["Rb", "2b", 0, 0, 0], ["Mg", "2c", "1/3", "2/3", 0.25], ["Pu", "2d", "2/3", "1/3", 0.25], ["Br", "12i", 0.0206, 0.3784, 0.145]], "relaxed_in": "r²SCAN+U (U = 1 eV on Pu)", "starting_structure": "a calculated one from the Alexandria database"}, "values": {"magnetic_order": "ferromagnetic", "kind_of_order_is_decided_in_this_method": false, "net_moment_μB_per_formula_unit": 5.0, "magnetisation_T": 0.17, "site_moments_μB": {"Pu": 4.81}, "with_spin_orbit": {"sizes_of_spin_moments_μB": {"Pu": 4.65}, "net_spin_moment_μB_per_formula_unit": 4.86}, "without_it_on_the_same_k_points": {"sizes_of_spin_moments_μB": {"Pu": 4.81}, "net_spin_moment_μB_per_formula_unit": 5.0}}, "ground_state": {"method": "r²SCAN+U", "program": "dft", "energy_above_hull_meV_per_atom": 22}, "notes_on_the_results": {"notes": ["The magnetic order is undecided, since the lowest states are too close to rank with confidence. One of them has opposed spins and no net moment, and the values are for another. The spins lie 7.3 Å or more apart and hardly couple, so they would be paramagnetic at all but the lowest temperatures.", "This is the lowest state found from nine collinear starts. With the full k-points, and relaxed only where that promised a gain, the best other state, in which the share of Pu–Pu pairs that are opposed is none at 7.25 Å and all at 8.59 Å, lies within 0.1 meV per Pu of it.", "An order of the f orbitals shifts atoms by up to 0.02 Å, which is averaged out in the structure that is given.", "The electrons with a U may settle in several states, and this is the lowest that a search found in this cell. The orbitals with a U have less symmetry than the starting structure, and the atoms were free to follow. A run that starts from free atoms' orbitals, with high parallel spins, ends instead in a metal. That lies 54 meV per atom above the lowest state that a search of the orbitals finds, with both on a starting guess that a learned potential had relaxed and DFT hadn't."]}}